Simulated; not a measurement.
{"formula": "Zn4MnSe5", "space_group": "R3m", "property": "effective masses", "method": {"name": "r²SCAN without spin–orbit coupling or phonons, as the bare bands' conductivity masses, averaged over each edge's carriers at 300 K", "program": "The DFT code and BoltzTraP2 26.3.1", "known_error": "We have no test on magnets or on bands as narrow as its holes', whose masses depend strongly on the functional, and whose real carriers often hop as small polarons."}, "notes": ["A carrier's mass is the harmonic mean over directions.", "The distance to the next band is the least at one k-point, among the states within 0.1 eV of the edge.", "The masses are averaged over magnetic domains.", "The moments are held in their order, which a real crystal may have lost at 300 K. Another order, even of nearly the same energy, can halve or double a heavy mass.", "The magnetic cell is 4 times as large as the crystal's primitive cell. That folds the bands, so the next band can be the same one, brought from another wavevector.", "The remaining notes are on the crystal's structure and ground state.", "r²SCAN can choose the wrong magnetic order, or give one to a crystal that really has none."], "caution": "The crystal's structure or ground state is in some doubt; see the notes after the results.", "values": {"electron_mass_mₑ": 0.16, "electron_masses_by_direction_mₑ": {"in the ab plane": 0.15, "along c": 0.19}, "electron_density_of_states_mass_mₑ": 0.16, "effective_density_of_conduction_states_at_300_K_per_cm3": 1.6e+18, "distance_to_the_next_conduction_band_of_its_spin_eV": 0.52, "hole_mass_mₑ": 3.8, "hole_masses_by_direction_mₑ": {"in the ab plane": 2.9, "along c": 11}, "hole_density_of_states_mass_mₑ": 5.3, "effective_density_of_valence_states_at_300_K_per_cm3": 3.1e+20, "distance_to_the_next_valence_band_of_its_spin_eV": 0.0}, "structure": {"cell": {"a": 4.022, "c": 49.624}, "sites": [["Zn", "3a", 0, 0, 0], ["Zn", "3a", 0, 0, 0.1972], ["Zn", "3a", 0, 0, 0.399], ["Zn", "3a", 0, 0, 0.7981], ["Mn", "3a", 0, 0, 0.5983], ["Se", "3a", 0, 0, 0.1477], ["Se", "3a", 0, 0, 0.3496], ["Se", "3a", 0, 0, 0.5471], ["Se", "3a", 0, 0, 0.7487], ["Se", "3a", 0, 0, 0.9505]], "relaxed_in": "r²SCAN", "starting_structure": "a calculated one from the Alexandria database"}, "ground_state": {"method": "r²SCAN", "program": "dft", "energy_above_hull_meV_per_atom": 6, "magnetic_order": "antiferromagnetic"}, "notes_on_the_results": {"notes": ["The remaining notes are on the crystal's structure and ground state.", "A non-collinear magnetic order, of which none was calculated, is likely to be lower.", "In its magnetic order, a distortion shifts atoms by up to 0.02 Å, which is averaged out in the structure that is given.", "Without a U, the gap in r²SCAN of a compound with moments on an open d shell can be several times too narrow."]}, "run_times": {"this_property": ["r²SCAN single point with band energies, 8 runs (40 atoms, 128 k-points, spin-polarised): from 2.6 min (bands at 20 k-points) to 17 min (bands at 266 k-points) on 16 vCPUs (AMD EPYC), summing to 72 min.", "BoltzTraP2, band interpolation and Boltzmann transport (40 atoms, 16 bands, 564 irreducible k-points): 13 s on 4 vCPUs (AMD EPYC).", "Together these used 19 vCPU-hours."]}}